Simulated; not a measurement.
{"conductor": "MoSi2 (C11b)", "grain_boundary": "asymmetric 56° boundary (-1 1 -10)/(1 0 1)", "series": ["Asymmetric high-angle grain boundaries in MoSi2 (C11b)"], "method_of_the_energies": "Plane-wave PAW DFT in our DFT code, at 0 K, without vibrations or spin–orbit coupling. The periodic cell has 264 atoms, and two boundaries about 17 Å apart, which an inversion makes alike. r²SCAN relaxed its atoms (to 0.015 eV/Å, on a coarser mesh, and without the program's test for saddles) and its third vector. The energies are single points on a mesh of 20 k-points in the whole zone, in a single layer along the normal, with a Gaussian smearing of 0.15 eV extrapolated to none, and with the search for lower electronic states on. Those in PBEsol and RPBE are on r²SCAN's structures, scaled evenly to each method's own bulk volume. The plane waves fade out smoothly around 450 eV in r²SCAN, 450 eV in PBEsol and 450 eV in RPBE. The boundary's energy is the excess over the perfect crystal, strained as each grain is, on the same k-points in the plane, so that much of their error cancels.", "method_of_the_resistance": "Landauer transmission at zero bias between two semi-infinite perfect crystals, from plane-wave PAW DFT in our DFT code, in r²SCAN, PBEsol and LAK (the meta-GGA of Lebeda, Aschebrock and Kümmel), all on one structure. The junction's potential comes from a slab of 455 atoms, with about 20 Å or more of each crystal, k-points that span 38 Å or more, a Gaussian smearing of 0.1 eV and no search for lower electronic states. Each crystal's potential comes from a bulk run of its own. The plane waves fade out smoothly around 450 eV in r²SCAN, 300 eV in PBEsol and 570 eV in LAK. The conductance per area, G, is averaged over the electrons' energies at 300 K, with the atoms at rest, and is summed over 128 inequivalent k-points in r²SCAN, on a fixed mesh of 18×14. With G₁ and G₂ the perfect crystals' ballistic conductances, the specific resistance is 1/G − (1/G₁ + 1/G₂)/2, a formula that takes the arriving electrons' directions to be randomised. 1 fΩ m² is 10⁻¹⁵ Ω m². The junction is one boundary of the periodic cell, cut midway to the next on each side, and not relaxed again. The program's second, refined self-consistent run was left out.", "structure_found_by": "Learned potentials only proposed the structures. 4 independent searches, and one more from their best, made 10,858 trials on the learned PET-MAD-XS, many with annealing, that varied the grains' slide and the boundary's number of atoms, and exchanged unlike atoms, at the crystal's own composition. The learned PET-MAD ranked the best, and another learned potential annealed the lowest again. r²SCAN relaxed 22 candidates, and this is the lowest that ended soundly, as the relaxation's mesh ranked them. No larger repeat was tried, and the search kept the boundary to a layer about 10 Å thick.", "tests": "These tests began from our usual meshes, which have a single layer of k-points along the normal. We tested one randomly drawn high-angle boundary in each of nine conductors, in r²SCAN. Grains about 1.7 times as thick changed the energy by at most 3%. Outside MoSi2, they changed the resistance by 4% in Cu and by under 2% in the rest. In six, 18 Å of each crystal in place of 11, and a finer sum over k-points, each changed the resistance by under 1%. MoSi2's changed by 7% with a longer slab and by 2% with a finer sum. Searches twice as long, from other seeds, changed the energy by at most 1.9% for eight boundaries in elemental metals and eight in compounds, but two of their resistances by 5 and 9%. For one boundary each in CoAl, RhAl, IrAl, NiSi and NiSi2, 22 Å of each crystal in place of 15 changed the resistance by at most 0.4%, though a crystal's potential had strayed by up to 0.5 eV. On 15 ordered grain boundaries in 11 conductors, 25 Å of each crystal in the slab changed the resistance by at most 0.5%. As a second code, SIESTA with TBtrans repeated 21 of our smaller general boundaries and faults in PBEsol, on the same structures and by the same formula. Of those, 9 had guests, and all were drawn at random. Our DFT code's whole resistance differed from SIESTA's by a median 0.9%, and by at most 19%.", "lab_check": "We found no usable measurement of the resistance of a boundary or fault in such a compound. On elemental metals' clean boundaries this method missed its lab check, as in earlier studies, since real polycrystals resisted up to several times as much. These energies haven't been compared with measurements.", "geometry": {"chosen": "At random, from the boundaries with unlike planes on the two sides that fit a small periodic cell, are turned by over 15° and lie over 10° from a symmetric one. It stands for a general boundary, but isn't a draw from a real film's.", "lower grain": {"plane": "(-1 1 -10)", "along_x": "[-1 -1 0]"}, "upper grain": {"plane": "(1 0 1)", "along_x": "[1 -5 -1]"}, "disorientation_deg": 56, "that_smallest_equivalent_rotation's_axis_from_the_boundary's_normal_deg": 82, "largest_strain_of_either_grain_in_the_plane_percent": 0.12, "r²SCAN_lattice_constants_A": [3.202, 3.202, 7.818]}, "doubts": ["Some of these results are doubtful; see the notes after them."], "energy_J_m2": {"r²SCAN": 2.44, "PBEsol": 2.46, "RPBE": 2.2}, "resistance": {"r²SCAN": {"specific_resistance_fOhm_m2": 22.5, "conductance_per_fOhm_m2": 0.03303, "perfect_crystal's_ballistic_conductance_per_fOhm_m2": {"lower grain": 0.131, "upper grain": 0.126}, "percent_of_channels_reflected": {"lower grain": 74.8, "upper grain": 73.8}, "percent_that_must_reflect_for_want_of_a_channel_at_the_same_wavevector_of_this_cell": {"lower grain": 24.0, "upper grain": 21.0}, "change_in_the_resistance_on_every_other_k_point_percent": 1.2}, "PBEsol": {"specific_resistance_fOhm_m2": 18.2, "conductance_per_fOhm_m2": 0.03985, "perfect_crystal's_ballistic_conductance_per_fOhm_m2": {"lower grain": 0.151, "upper grain": 0.139}, "percent_of_channels_reflected": {"lower grain": 73.6, "upper grain": 71.4}, "percent_that_must_reflect_for_want_of_a_channel_at_the_same_wavevector_of_this_cell": {"lower grain": 24.0, "upper grain": 17.0}, "change_in_the_resistance_on_every_other_k_point_percent": -1.9}, "LAK": {"specific_resistance_fOhm_m2": 28.6, "conductance_per_fOhm_m2": 0.02674, "perfect_crystal's_ballistic_conductance_per_fOhm_m2": {"lower grain": 0.114, "upper grain": 0.113}, "percent_of_channels_reflected": {"lower grain": 76.6, "upper grain": 76.3}, "percent_that_must_reflect_for_want_of_a_channel_at_the_same_wavevector_of_this_cell": {"lower grain": 25.0, "upper grain": 25.0}, "change_in_the_resistance_on_every_other_k_point_percent": 3.8}}, "its_range_across_methods_as_percent_of_their_mean": 45.0, "resistivity_that_one_such_boundary_across_a_line_every_10_nm_would_add_uOhm_cm": {"r²SCAN": 225, "PBEsol": 182, "LAK": 286}, "resistance_over_that_of_a_wall_that_scatters_every_electron_at_random": {"r²SCAN": 2.9, "PBEsol": 2.6, "LAK": 3.2}, "copper_by_the_same_methods": {"of": "the mean of six asymmetric high-angle grain boundaries", "specific_resistance_fOhm_m2": {"r²SCAN": 0.185, "PBEsol": 0.184, "LAK": 0.19}, "this_one's_over_that": {"r²SCAN": 120, "PBEsol": 99, "LAK": 150}}, "another_form_of_this_boundary": {"about": "In r²SCAN, the highest form on which one of the searches ended, as the relaxation's mesh ranked them.", "energy_J_m2": 2.46, "specific_resistance_fOhm_m2": 51.1}, "the_boundary": {"about": "In r²SCAN, against the perfect crystal with as many atoms. An atom is disturbed if its dozen or so nearest neighbours lie, as a root mean square, over 0.26 Å from their places on either side, where one of the wrong element counts as missing.", "repeat's_area_A2": 108.3, "excess_volume_A3_per_A2": 0.41, "disturbed_atoms_per_nm2": 41.5, "thickness_of_their_layer_A": 7.3, "change_in_pairs_within_2.92_A_per_nm2": {"Si–Si": -8.3, "Si–Mo": -20.3, "Mo–Mo": 0.0}, "shortest_distances_A": {"Si–Si": {"here": 2.27, "in_the_bulk": 2.58}, "Si–Mo": {"here": 2.44, "in_the_bulk": 2.6}, "Mo–Mo": {"here": 3.02, "in_the_bulk": 3.2}}, "roomiest_hole's_distance_to_its_atoms_A": {"here": 2.28, "in_the_bulk": 1.73}}, "structure": {"repeat_in_the_plane_A": [[9.0533, 0.0, 0.0], [4.5134, 11.9654, 0.0]], "lower_crystal": {"fills_the_heights_below_A": -0.131, "vectors_A": [[-4.5266, 0.0, 0.0], [0.0132, -11.9654, 0.0], [2.2609, 2.1381, 0.7391]], "atoms_A": [["Mo", 2.263, 0.0, 0.0], ["Si", 2.263, 0.855, -2.478], ["Si", 2.262, 1.695, -4.913]]}, "atoms_between_A": [["Mo", 2.264, 0.003, -0.001], ["Mo", 6.789, -0.003, 0.001], ["Si", 9.049, 4.691, 0.254], ["Si", 4.522, 4.694, 0.262], ["Si", 11.304, 9.408, 0.479], ["Si", 6.776, 9.414, 0.483], ["Mo", 4.53, 2.128, 0.74], ["Mo", 9.052, 2.13, 0.749], ["Si", 6.778, 6.838, 1.0], ["Si", 11.306, 6.839, 1.001], ["Si", 4.512, 11.542, 1.223], ["Si", 9.043, 11.546, 1.225], ["Mo", 6.79, 4.264, 1.473], ["Mo", 2.252, 4.274, 1.473], ["Si", 4.514, 8.976, 1.74], ["Si", 9.039, 8.982, 1.749], ["Si", 6.794, 1.705, 1.969], ["Si", 2.267, 1.72, 1.984], ["Mo", 9.041, 6.4, 2.195], ["Mo", 4.517, 6.422, 2.213], ["Si", 11.307, 11.093, 2.495], ["Si", 6.784, 11.121, 2.504], ["Si", 4.517, 3.852, 2.682], ["Si", 9.051, 3.84, 2.7], ["Mo", 6.771, 8.564, 2.95], ["Mo", 11.309, 8.541, 2.96], ["Si", 4.531, 1.268, 3.215], ["Si", 9.069, 1.254, 3.222], ["Si", 6.778, 5.993, 3.437], ["Si", 11.297, 5.987, 3.443], ["Mo", 4.499, 10.677, 3.696], ["Mo", 9.054, 10.709, 3.726], ["Si", 6.788, 3.454, 3.937], ["Si", 2.237, 3.446, 3.982], ["Si", 9.041, 8.066, 4.13], ["Si", 4.511, 8.115, 4.192], ["Mo", 2.291, 0.881, 4.479], ["Mo", 6.815, 0.818, 4.543], ["Si", 4.471, 5.613, 4.671], ["Si", 9.047, 5.558, 4.68], ["Si", 6.781, 10.306, 4.951], ["Si", 11.318, 10.248, 4.993], ["Mo", 4.503, 3.042, 5.052], ["Mo", 9.046, 2.939, 5.188], ["Si", 6.773, 7.733, 5.449], ["Si", 11.309, 7.647, 5.5], ["Si", 9.116, 0.438, 5.646], ["Si", 4.533, 0.621, 5.717], ["Mo", 6.772, 5.174, 5.849], ["Mo", 2.257, 5.131, 5.94], ["Si", 9.058, 9.652, 6.018], ["Si", 4.518, 9.733, 6.113], ["Si", 6.703, 2.578, 6.281], ["Mo", 8.981, 7.246, 6.544], ["Si", 2.337, 2.633, 6.553], ["Mo", 4.55, 7.256, 6.688], ["Si", 4.619, 4.652, 6.901], ["Si", 8.897, 4.573, 7.009], ["Si", 11.097, 11.854, 7.202], ["Mo", 6.806, 9.509, 7.327], ["Mo", 11.216, 9.279, 7.415], ["Si", 2.912, 0.3, 7.542], ["Si", 8.965, 2.126, 7.772], ["Si", 5.16, 11.54, 7.862], ["Si", 6.893, 7.124, 8.014], ["Si", 9.069, 10.503, 8.209], ["Si", 2.854, 4.496, 8.381], ["Si", 6.187, 2.959, 8.478], ["Si", 4.486, 9.173, 8.591], ["Si", 9.495, 6.027, 8.645], ["Mo", 5.405, 5.293, 9.185], ["Mo", 2.075, 2.202, 9.21], ["Mo", 2.672, 6.849, 9.216], ["Mo", 4.926, 0.789, 9.264], ["Mo", 8.869, 8.29, 9.376], ["Mo", 12.268, 11.327, 9.382], ["Mo", 8.347, 3.868, 9.444], ["Si", 4.288, 3.108, 10.15], ["Si", 11.116, 9.198, 10.202], ["Si", 7.638, 6.18, 10.26], ["Si", 7.217, 1.653, 10.264], ["Si", 4.87, 7.572, 10.314], ["Si", 0.867, 0.191, 10.356], ["Si", 10.559, 4.618, 10.367], ["Si", 8.274, 10.6, 10.415], ["Si", 3.196, 0.992, 11.168], ["Si", 3.768, 5.503, 11.195], ["Si", 10.544, 11.501, 11.222], ["Si", 4.36, 9.988, 11.222], ["Si", 7.149, 8.539, 11.222], ["Si", 9.436, 2.501, 11.228], ["Si", 6.575, 4.018, 11.231], ["Si", 9.993, 7.039, 11.277], ["Mo", 2.638, 3.357, 12.218], ["Mo", 5.448, 1.868, 12.221], ["Mo", 6.008, 6.361, 12.228], ["Mo", 3.197, 7.849, 12.229], ["Mo", 6.57, 10.844, 12.246], ["Mo", 8.861, 4.874, 12.281], ["Mo", 9.428, 9.354, 12.283], ["Mo", 8.289, 0.383, 12.283], ["Si", 4.887, 4.199, 13.212], ["Si", 11.676, 10.189, 13.216], ["Si", 8.269, 7.206, 13.224], ["Si", 7.71, 2.712, 13.225], ["Si", 8.848, 11.694, 13.229], ["Si", 1.491, 1.225, 13.229], ["Si", 11.114, 5.699, 13.229], ["Si", 5.442, 8.704, 13.234], ["Si", 3.775, 2.092, 14.194], ["Si", 9.989, 3.592, 14.204], ["Si", 6.592, 0.608, 14.207], ["Si", 7.159, 5.088, 14.209], ["Si", 4.324, 6.582, 14.212], ["Si", 7.731, 9.569, 14.214], ["Si", 10.562, 8.079, 14.216], ["Si", 4.872, 11.072, 14.218], ["Mo", 7.143, 11.908, 15.188], ["Mo", 3.196, 4.43, 15.19], ["Mo", 6.583, 7.425, 15.2], ["Mo", 3.754, 8.918, 15.202], ["Mo", 6.019, 2.942, 15.204], ["Mo", 8.855, 1.448, 15.21], ["Mo", 9.418, 5.935, 15.211], ["Mo", 9.979, 10.423, 15.213], ["Si", 2.058, 2.284, 16.19], ["Si", 4.887, 0.792, 16.194], ["Si", 5.449, 5.276, 16.196], ["Si", 2.619, 6.77, 16.196], ["Si", 6.009, 9.765, 16.196], ["Si", 8.282, 3.782, 16.196], ["Si", 8.844, 8.27, 16.196], ["Si", 12.229, 11.264, 16.199]], "upper_crystal": {"fills_the_heights_above_A": 16.682, "vectors_A": [[-2.8308, 1.4957, 0.0], [-0.5609, -4.487, 0.0], [0.5677, 1.0742, 2.9624]], "atoms_A": [["Mo", 3.753, 8.921, 15.201], ["Si", 2.618, 6.773, 16.194], ["Si", 1.503, 4.664, 17.17]]}}, "notes_on_the_results": {"doubts": ["In r²SCAN another form, within 0.02 J/m² of this one, resists 127% more.", "In r²SCAN, PBEsol and LAK: a crystal has few channels. "]}, "run_times": ["r²SCAN relaxation of the bulk, in our DFT code (3 atoms): 53 s on 16 vCPUs (AMD EPYC).", "r²SCAN relaxation of the two strained crystals, in our DFT code (3 atoms): 29 s on one H200.", "search for the boundary's low forms, on the learned potentials PET-MAD-XS and PET-MAD, 5 runs: 6,043 to 6,079 s each on 32 vCPUs (AMD EPYC, Intel Xeon).", "anneals by molecular dynamics, and relaxations with a learned potential, and not DFT, 3 runs (252 to 264 atoms): 275 to 356 s each on one shared H100.", "r²SCAN relaxation of a form of the boundary, in our DFT code, 22 runs (246 to 264 atoms): 192 to 1,260 s each on 16 vCPUs (AMD EPYC, Intel Xeon, Intel Xeon 6975P-C).", "r²SCAN single points of the grains' perfect crystals, in our DFT code (3 atoms): 10 s on 16 vCPUs (Intel Xeon 6975P-C).", "r²SCAN single point of the bicrystal, in our DFT code, 2 runs (246 to 264 atoms): 68 to 81 s each on one H100.", "r²SCAN single points of the grains' perfect crystals, in our DFT code (3 atoms): 12 s on one H100.", "PBEsol relaxation of the bulk, in our DFT code (3 atoms): 36 s on 16 vCPUs (AMD EPYC).", "PBEsol single point of the bicrystal, in our DFT code (264 atoms): 62 s on one H100.", "PBEsol single points of the grains' perfect crystals, in our DFT code (3 atoms): 19 s on one H100.", "RPBE relaxation of the bulk, in our DFT code (3 atoms): 35 s on 16 vCPUs (AMD EPYC).", "RPBE single point of the bicrystal, in our DFT code (264 atoms): 58 s on one H100.", "RPBE single points of the grains' perfect crystals, in our DFT code (3 atoms): 19 s on one H100.", "r²SCAN transmission in our DFT code, 2 runs (446 to 455 atoms): 343 to 385 s each on one H100.", "PBEsol transmission in our DFT code (455 atoms): 307 s on one H100.", "LAK transmission in our DFT code (455 atoms): 477 s on one H100."]}